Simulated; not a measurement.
{"formula": "CaEu(OH)2Br2", "space_group": "P3m1", "property": "magnetocrystalline anisotropy and orbital moments", "method": {"name": "r²SCAN with spin–orbit coupling, in the projected form, by second variation, and then self-consistently", "program": "dft", "known_error": "On insulators of Gd and Eu in our tests, the results that passed our checks missed the measured anisotropy by up to 0.4 meV for each such atom. r²SCAN has no unique form for spins that can tilt. On 60 random magnets with small cells, in the DFT code but with older PAW data and coarser k-meshes, the spin–orbit part in its multicollinear form, which we trust less, differed from the projected form's by a median of 21%, and had the other sign for 6."}, "notes": ["These values belong to the calculated collinear order, which may well not be the real one, and another order would have others.", "The anisotropy field is 2K/M, the magnetic hardness is √(K/μ₀M²), and the bound on the energy product is for a coercivity as large as that field.", "A half-filled f shell has next to no orbital moment, so its own anisotropy is small. In our tests on gadolinium and on compounds of it and of europium, the results that passed our checks missed the measured anisotropy by up to 0.4 meV for each such atom in insulators, in r²SCAN, and by up to 1.8 in metals, in PBEsol. Semilocal functionals put europium's filled f levels too high, so where they come near the Fermi level the miss can be larger. In our tests on its compounds they mostly came so near that no result passed them.", "The anisotropy is for 0 K, and includes the dipolar energy. We haven't tested the orbital moments against measurements.", "The remaining notes are on the crystal's structure and ground state.", "r²SCAN can make the volume of a compound of divalent Eu 5% too small.", "r²SCAN puts europium's filled 4f states too high, so the real gap may be much wider than r²SCAN's.", "r²SCAN can choose the wrong magnetic order, or give one to a crystal that really has none."], "caution": "The crystal's structure or ground state is in some doubt; see the notes after the results.", "values": {"anisotropy_constant_MJ_per_m3": 1.1, "anisotropy_energy_meV_per_magnetic_atom": 1.0, "easy_axis": "c", "direction_is_clear_of_the_known_error": true, "anisotropy_field_T": 5.0, "magnetic_hardness_parameter": 2.12, "bound_on_the_energy_product_kJ_per_m3": 61, "spin_magnetisation_T": 0.55, "orbital_moments_μB": {"spins along c": {"Eu": -0.032}, "spins along a": {"Eu": -0.014}}}, "structure": {"cell": {"a": 4.036, "c": 10.443}, "sites": [["Ca", "1a", 0, 0, 0], ["Eu", "1b", "1/3", "2/3", 0.5005], ["O", "1c", "2/3", "1/3", 0.0541], ["O", "1c", "2/3", "1/3", 0.5673], ["H", "1c", "2/3", "1/3", 0.1468], ["H", "1c", "2/3", "1/3", 0.66], ["Br", "1a", 0, 0, 0.3006], ["Br", "1b", "1/3", "2/3", 0.8127]], "relaxed_in": "r²SCAN", "starting_structure": "a calculated one from the Open Quantum Materials Database"}, "ground_state": {"method": "r²SCAN", "program": "dft", "energy_above_hull_meV_per_atom": 3, "magnetic_order": "ferromagnetic", "kind_of_order_is_decided_in_this_method": false}, "notes_on_the_results": {"notes": ["Spin–orbit coupling is added to the collinear state by second variation, and then self-consistently. In r²SCAN the spin moments within atomic spheres are Eu 6.71 μB. Without spin–orbit coupling, and on a rough k-mesh, the gap is about 0.9 eV. With the coupling, the narrowest in the self-consistent runs is 0.65 eV.", "The easy axis is c. Spins at right angles to it, along a, cost 1.01 meV per magnetic atom more, so K = 1.10 MJ/m³.", "In meV per magnetic atom, the energy along a less that along c is made of +1.17 from spin–orbit coupling in second variation, +0.06 from making it self-consistent and −0.22 from the dipolar fields between the atoms (without a sample's shape). Half the change in each element's spin–orbit energy is Ca +0.00, Eu +1.22, O −0.01, H +0.00, Br +0.00. That splits what two elements cause together equally between them, and would add up to the first part if second order were exact.", "Orbital moments are means over a site's atoms, projected on orthogonalised (Löwdin) atomic orbitals, in second variation, and positive where parallel to the atom's spin.", "The dipolar part is summed over the spin density of the run without spin–orbit coupling. It leaves out each atom's field on itself, taking an atom to be all the points that lie nearest to it.", "In its projected form, r²SCAN sees the spin density only along the direction that is being tested, so a tilt of the spins away from that direction has no exchange field.", "The finest k-mesh has 1,152 points, with a smearing of 0.05 eV. The directions are compared by their free energies at that smearing. The PAW data and the cutoff, of 594 eV, are the defaults of the DFT code.", "The remaining notes are on the crystal's structure and ground state.", "The magnetic order is undecided, since the lowest states are too close to rank with confidence.", "The gap depends on the order: in r²SCAN and on the same k-points, another state, with opposed spins and no net moment, has a gap that is 0.06 eV wider."]}, "run_times": {"this_property": ["r²SCAN single point (8 atoms, 144 k-points, spin-polarised): 11 s on 8 vCPUs (Intel Xeon).", "NumPy and SciPy, dipolar sum over the spin density: 4 s on 8 vCPUs (Intel Xeon).", "r²SCAN single point with force-theorem magnetic anisotropy, continued from the converged state (8 atoms, 144 k-points, 1,152-point k-mesh for the non-self-consistent bands, spin-polarised): 58 s on 8 vCPUs (Intel Xeon).", "r²SCAN+SOC single point, 2 runs (8 atoms, 1,152 k-points, non-collinear): 1.8 to 5.4 min each on 8 vCPUs (Intel Xeon).", "Together these used 67 vCPU-minutes."]}}